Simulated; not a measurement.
{"formula": "La5Ni2Au2", "space_group": "Cmce", "property": "Bader charges", "method": {"name": "r²SCAN, with Bader's analysis of the density", "program": "our DFT code", "known_error": "In our tests on over 100 crystals, our DFT code's and VASP's mean charges of an element differed by 0.01 e in the median, and by about 0.3 e at most, in perchlorates, where our DFT code's match a calculation with all the electrons."}, "notes": ["Sites are numbered by element in the order of the structure's list, and are given only where an element's atoms differ by 0.05 e or more.", "A Bader charge is not an oxidation state: in a salt it's usually smaller, and in an alloy it also counts how the atoms share the space.", "Our own script averages the atoms' charges, and gives any maximum of the density on a bond between two like atoms of a non-metal or metalloid to those atoms.", "Electrons between the atoms, as in an electride, count as an atom's unless the density has a maximum there.", "The values leave out spin–orbit coupling."], "structure": {"cell": {"a": 15.415, "b": 7.179, "c": 8.694}, "sites": [["La", "4a", 0, 0, 0], ["La", "16g", 0.1292, 0.144, 0.3261], ["Ni", "8f", 0, 0.1321, 0.6028], ["Au", "8d", 0.2035, 0, 0]], "relaxed_in": "r²SCAN", "starting_structure": "a calculated one from the Alexandria database"}, "values": {"mean_charges_e": {"La": 1.19, "Ni": -1.41, "Au": -1.57}, "charges_of_unlike_sites_e": {"La1": 0.97, "La2": 1.25}, "mean_basin_volumes_Å3": {"La": 24.7, "Ni": 23.8, "Au": 34.7}}, "ground_state": {"method": "r²SCAN", "program": "our DFT code", "energy_above_hull_meV_per_atom": 57, "magnetic_order": "none"}, "run_times": {"this_property": ["Our DFT code, r²SCAN single point with Bader charges (18 atoms, 240 k-points): 36 s on 16 vCPUs (Intel Xeon)."]}}